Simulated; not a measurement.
{"formula": "Au2InSb", "space_group": "P-6m2", "property": "electric field gradients and quadrupole couplings", "method": {"name": "r²SCAN", "program": "dft", "known_error": "These runs use's own PAW data, which differ from the ground state's."}, "notes": ["The gradients are for atoms at rest. Vzz is the tensor's principal value of largest size. A coupling is the size of eQVzz/h, for the isotope's tabulated quadrupole moment Q (Stone, IAEA, INDC(NDS)-0833, 2021).", "Spin–orbit coupling is left out, which can move the gradients at and beside Au, In and Sb. In our tests it moved some heavy elements' by next to nothing, and Bi's in Bi₂Se₃ by over half."], "caution": "Some of these results are doubtful; see the notes after them.", "values": {"sites": {"Au": {"Vzz_1e21_V_per_m2": -12.6, "asymmetry": 0.0, "Vzz_axis": "along c (towards a neighbouring Au)", "isotope": "197Au", "quadrupole_coupling_size_MHz": 167, "highest_NQR_line_MHz": 83.6}, "In": {"Vzz_1e21_V_per_m2": 6.0, "asymmetry": 0.0, "isotope": "115In", "quadrupole_coupling_size_MHz": 112, "highest_NQR_line_MHz": 18.7}, "Sb": {"Vzz_1e21_V_per_m2": -3.72, "asymmetry": 0.0, "isotope": "121Sb", "quadrupole_coupling_size_MHz": 48.8, "highest_NQR_line_MHz": 14.6}}}, "structure": {"cell": {"a": 4.352, "c": 5.586}, "sites": [["Au", "2g", 0, 0, 0.2479], ["In", "1c", "1/3", "2/3", 0], ["Sb", "1f", "2/3", "1/3", 0.5]], "relaxed_in": "r²SCAN", "starting_structure": "a guess, made by putting other elements into another crystal's structure, and relaxing or resizing it with learned potentials"}, "ground_state": {"method": "r²SCAN", "program": "dft", "energy_above_hull_meV_per_atom": 0, "magnetic_order": "none"}, "notes_on_the_results": {"notes": ["By Löwdin's projections in the DFT code, Au's d orbitals hold 9.64 electrons, and dxy + dx²−y² − (dxz + dyz)/2 − dz² is 0.00, with z along the axis of Vzz. These counts move charge from anions to cations, so they compare only between sites with like neighbours, and to about 0.03 electron. A positive imbalance makes Vzz more positive, but uneven p orbitals, which aren't counted, often outweigh it.", "The gradient at Au is less sure than the known error says. Those of linear gold(I) were 11 to 38% too small, and those of square-planar gold(III) up to 1.9 mm/s off, most of all where the measured one is near zero.", "At In and Sb, a coarser mesh of k-points may change the gradient by up to a quarter, or by 0.04 × 10²¹ V/m² where it is small.", "The remaining notes are on the crystal's structure and ground state.", "Learned potentials relaxed some other structures of this formula and put them higher, and DFT didn't calculate them, so one may still be lower."]}, "run_times": {"this_property": ["r²SCAN single point with electric field gradients (4 atoms, 13,520 k-points): 1.8 min on 4 vCPUs (Intel Xeon).", "r²SCAN single point with electric field gradients on a coarser k-mesh as a check (4 atoms, 5,415 k-points): 42 s on 4 vCPUs (Intel Xeon).", "r²SCAN single point (4 atoms, 2,700 k-points): 30 s on 4 vCPUs (AMD EPYC).", "Together these used 12 vCPU-minutes."]}}